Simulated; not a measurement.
{"formula": "Na3AgHf2Se6", "space_group": "C2/m", "property": "Bader charges", "method": {"name": "r²SCAN, with Bader's analysis of the density", "program": "our DFT code", "known_error": "In our tests on over 100 crystals, our DFT code's and VASP's mean charges of an element differed by 0.01 e in the median, and by about 0.3 e at most, in perchlorates, where our DFT code's match a calculation with all the electrons."}, "notes": ["A Bader charge is not an oxidation state: in a salt it's usually smaller, and in an alloy it also counts how the atoms share the space.", "Our own script averages the atoms' charges, and gives any maximum of the density on a bond between two like atoms of a non-metal or metalloid to those atoms.", "The values leave out spin–orbit coupling.", "The remaining notes are on the crystal's structure and ground state.", "r²SCAN puts Cu's and Ag's filled d levels too high, so such a compound's gap is typically 0.6 to 1.1 eV too narrow, and can close."], "values": {"mean_charges_e": {"Na": 0.86, "Ag": 0.42, "Hf": 2.15, "Se": -1.22}, "mean_basin_volumes_Å3": {"Na": 9.5, "Ag": 20.0, "Hf": 13.4, "Se": 34.2}}, "structure": {"cell": {"a": 6.869, "b": 11.91, "c": 7.239, "beta": 108.56}, "sites": [["Na", "2a", 0, 0, 0], ["Na", "4g", 0, 0.3434, 0], ["Ag", "2d", 0, 0.5, 0.5], ["Hf", "4h", 0, 0.1688, 0.5], ["Se", "4i", 0.2169, 0, 0.7207], ["Se", "8j", 0.2453, 0.1792, 0.276]], "relaxed_in": "r²SCAN", "starting_structure": "a calculated one from the Alexandria database"}, "ground_state": {"method": "r²SCAN", "program": "our DFT code", "energy_above_hull_meV_per_atom": 19, "magnetic_order": "none"}, "run_times": {"this_property": ["Our DFT code, r²SCAN single point with Bader charges (12 atoms, 180 k-points): 24 s on 16 vCPUs (Intel Xeon)."]}}